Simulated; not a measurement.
{"formula": "Y3AuAl3", "space_group": "C2/m", "property": "Mössbauer parameters", "of": {"nucleus": "197Au"}, "method": {"name": "r²SCAN", "program": "dft", "known_error": "Those of linear gold(I) were 11 to 38% too small, and those of square-planar gold(III) up to 1.9 mm/s off, most of all where the measured one is near zero. These runs use the DFT code's usual PAW data, as the ground state did."}, "notes": ["The hyperfine field rests on the calculated magnetic order, leaves out its orbital and dipolar parts, which can be as large, and isn't given as a value. It has hardly been tested at this nucleus, and may be several times off.", "Spin–orbit coupling is left out, which can move the gradients at and beside Au. In our tests it moved some heavy elements' by next to nothing, and Bi's in Bi₂Se₃ by over half.", "The gradients are those of the magnetic state, whose order, uneven filling of the orbitals or slight distortion can give a site a gradient or an asymmetry that the structure's symmetry forbids.", "The line was fitted to shifts from −1.47 to +2.45 mm/s, so one outside that range may be further off."], "caution": "The crystal's structure or ground state is in some doubt; see the notes after the results.", "values": {"sites": {"Au": {"isomer_shift_mm_per_s": null, "quadrupole_splitting_mm_per_s": 1.99, "Vzz_1e21_V_per_m2": 18.8, "asymmetry": 0.09, "Vzz_axis": "towards a neighbouring Al", "contact_hyperfine_field_T": null}}}, "structure": {"cell": {"a": 10.886, "b": 4.441, "c": 14.469, "beta": 110.05}, "sites": [["Y", "4i", 0.0293, 0, 0.3796], ["Y", "4i", 0.1035, 0, 0.9226], ["Y", "4i", 0.2421, 0, 0.2273], ["Au", "4i", 0.2514, 0, 0.6085], ["Al", "4i", 0.3626, 0, 0.4613], ["Al", "4i", 0.3922, 0, 0.9239], ["Al", "4i", 0.4637, 0, 0.7667]], "relaxed_in": "r²SCAN", "starting_structure": "a calculated one from the Alexandria database"}, "ground_state": {"method": "r²SCAN", "program": "dft", "energy_above_hull_meV_per_atom": 26, "magnetic_order": "ferromagnetic", "kind_of_order_is_decided_in_this_method": false}, "notes_on_the_results": {"notes": ["The parameters are for atoms at rest. Velocities are for the γ ray of 77.3 keV. The splitting has the sign of eQVzz, for the ground level's tabulated quadrupole moment Q of +547 mb (Stone, IAEA, INDC(NDS)-0833, 2021).", "At Au the isomer shift comes out as +4.85 mm/s.", "At Au the calculation gives a contact hyperfine field of +0.1 T, counted as positive along the crystal's net spin moment.", "By Löwdin's projections in the DFT code, Au's d orbitals hold 9.53 electrons, and dxy + dx²−y² − (dxz + dyz)/2 − dz² is −0.03, with z along the axis of Vzz. These counts move charge from anions to cations, so they compare only between sites with like neighbours, and to about 0.03 electron. A positive imbalance makes Vzz more positive, but uneven p orbitals, which aren't counted, often outweigh it.", "The isomer shift is against a source in Pt, from the density at the nucleus by a straight line that is fitted to the measured shifts of 12 sites. It misses those by nearly a fifth of their range, so the shift isn't given as a value.", "The remaining notes are on the crystal's structure and ground state.", "The magnetic order is undecided, since the lowest states are too close to rank with confidence. DFT often gives a metal weak moments that the real one lacks, so this one's may not be real."]}, "run_times": {"this_property": ["r²SCAN single point with electric field gradients (14 atoms, 720 k-points, spin-polarised): 2.1 min on 16 vCPUs (Intel Xeon).", "r²SCAN single point with electric field gradients on a coarser k-mesh as a check (14 atoms, 288 k-points, spin-polarised): 94 s on 16 vCPUs (Intel Xeon).", "r²SCAN single point (14 atoms, 288 k-points, spin-polarised): 54 s on 16 vCPUs (AMD EPYC).", "Together these used 74 vCPU-minutes."]}}